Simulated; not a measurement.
{"formula": "TlNpSnSe3", "space_group": "P2_1/m", "property": "relaxed structure and formation energy", "method": {"name": "r²SCAN+rVV10", "program": "dft", "known_error": "On compounds of Pa to Cm in our tests, with or without rVV10, it missed over 50 measured formation enthalpies by 0.07 to 0.08 eV per atom and 147 volumes by 2.2% on average."}, "notes": ["The values with spin–orbit coupling rest on a further run, with no atom moved and the spins started along c. All the others leave it out. With Pa to Cm we haven't tested the coupling's effect on the formation energy against measurement, and it can differ much between functionals and between programs.", "The hull is built from a list of measured and predicted phases of these elements, in the same method. Most of those were relaxed by a learned potential and then loosely by DFT, which in a few left the potential's cell as it was.", "In our tests the cohesive energies of Th to Cm missed by up to 1 eV per atom.", "Without spin–orbit coupling, which lowers free atoms of Tl, Pb, Bi and Po, the cohesive energy is too high.", "A label such as Se1 counts that element's sites, in the structure's order.", "Our list of phases has no other structure of this formula, so none was compared.", "A partly filled 5f shell has several states in r²SCAN, and a calculation can end in one that is up to 0.1 eV per atom above the lowest, with another gap and another ranking of the magnetic orders.", "The moments on neptunium are the spins alone, without the orbital moment, which opposes the spin and is usually as large or larger. The real moments on neptunium, and their order, may be quite different, or they may vanish.", "Neptunium has no stable isotope, so this crystal is radioactive.", "Its two gaps alone don't show whether spin–orbit coupling has inverted the bands.", "With spin–orbit coupling a gap in r²SCAN+rVV10 is usually too narrow, unless the bands are inverted, so it needn't be nearer the real one than the gap without.", "r²SCAN+rVV10 can choose the wrong magnetic order, or give one to a crystal that really has none."], "caution": "Some of these results are doubtful; see the notes after them.", "structure": {"cell": {"a": 9.236, "b": 4.173, "c": 9.567, "beta": 99.19}, "sites": [["Tl", "2e", 0.1646, 0.25, 0.1729], ["Np", "2e", 0.6359, 0.25, 0.1663], ["Sn", "2e", 0.1395, 0.25, 0.532], ["Se", "2e", 0.1346, 0.25, 0.8164], ["Se", "2e", 0.5868, 0.25, 0.8563], ["Se", "2e", 0.6702, 0.25, 0.4744]], "relaxed_in": "r²SCAN+rVV10", "before_relaxation": {"source": "a calculated one from the Alexandria database", "space_group": "P2_1/m", "cell": {"a": 9.225, "b": 4.169, "c": 9.748, "beta": 95.21}, "sites": [["Tl", "2e", 0.168, 0.25, 0.1908], ["Np", "2e", 0.6396, 0.25, 0.1469], ["Sn", "2e", 0.1409, 0.25, 0.5659], ["Se", "2e", 0.1404, 0.25, 0.8553], ["Se", "2e", 0.5748, 0.25, 0.8528], ["Se", "2e", 0.6645, 0.25, 0.4433]]}}, "values": {"formation_energy_eV_per_atom": -1.016, "energy_above_hull_meV_per_atom": 55, "cohesive_energy_eV_per_atom": 4.16, "band_gap_eV": 0.46, "gap_is_direct": false, "least_direct_gap_eV": 0.62, "density_g_per_cm3": 7.27, "volume_Å3_per_atom": 30.33, "magnetic_order": "ferromagnetic", "kind_of_order_is_decided_in_this_method": false, "net_moment_μB_per_formula_unit": 4.0, "formation_energy_with_spin_orbit_eV_per_atom": -0.958, "band_gap_with_spin_orbit_eV": 0.17, "dimensions_of_bonding": 3, "is_polar": false, "nearest_neighbours_Å": {"Sn–Se": 2.73, "Np–Se": 2.91, "Tl–Se": 3.15}, "neighbours": {"Tl": "5 Se (2 at 3.15, 1 at 3.38 and 2 at 3.48 Å) and 1 Sn at 3.48 Å [2 more Se at 4.05 Å]", "Np": "6 Se (3 at 2.91, 1 at 2.93 and 2 at 2.96 Å) [NpSe₆ octahedron, angles 86 to 93°]", "Sn": "3 Se at 2.73 Å, 2 Sn at 3.30 Å and 1 Tl at 3.48 Å", "Se1": "1 Sn at 2.73 Å, 2 Np at 2.96 Å and 3 Tl (1 at 3.38 and 2 at 3.48 Å)", "Se2": "3 Np (2 at 2.91 and 1 at 2.93 Å) and 2 Tl at 3.15 Å", "Se3": "2 Sn at 2.73 Å and 1 Np at 2.91 Å"}, "shortest_distances_of_other_pairs_Å": {"Np–Sn": 3.88}, "lowest_mixture_of_other_formulas": [{"formula": "TlNpSe2", "space_group": "R-3m", "share_of_atoms": 0.667, "formation_energy_eV_per_atom": -1.367, "structure_is_from": "OQMD"}, {"formula": "SnSe", "space_group": "Pnma", "share_of_atoms": 0.333, "formation_energy_eV_per_atom": -0.478, "structure_is_from": "the Materials Project"}], "energy_above_that_mixture_meV_per_atom": 55}, "notes_on_the_results": {"notes": ["DFT reaches this structure both by itself and after a learned potential has taken the relaxation's first steps. No distortion of lower symmetry was looked for, except any that an order of spins or orbitals brings, so the crystal may be unstable against one.", "Through its 5 Se, Tl shares edges with 4 Tl and 4 Np, and corners with 4 Np and 3 Sn. Through its 6 Se, Np shares edges with 4 Tl, 4 Np and 2 Sn, and corners with 4 Tl. Through its 3 Se, Sn shares edges with 2 Np, and corners with 3 Tl and 2 Sn (Sn–Se–Sn 99°).", "The formation energy is relative to hcp Tl, α-Np, grey Sn and trigonal Se.", "The magnetic order is undecided, since an order that lay near or below parallel spins in rougher runs has no final run on this structure.", "The band gap runs from the top of the valence bands at the zone-boundary point k = (0.5, 0, 0) in the majority spin to the bottom of the conduction bands at a point near k = (0.11, 0.41, 0) in the other. The least direct gap within one spin lies at a point near k = (0.11, 0, −0.22). r²SCAN puts the filled 5f levels of neptunium too high and the empty ones too low, so the real gap may be much wider than r²SCAN's. Here k is in the reciprocal axes of the conventional cell."]}, "run_times": {"relaxation_and_ground_state": ["The learned potential PET-OMat, first guess at the structure, which DFT may not use (12 atoms): 8 s on 4 vCPUs (AMD EPYC).", "r²SCAN+rVV10 single point, 2 runs (12 atoms, 24 k-points, spin-polarised): 4.2 to 10 min each on 4 vCPUs (Intel Xeon).", "r²SCAN+rVV10 single point, 19 runs (spin-polarised): from 64 s (12 atoms, 90 k-points, light settings) to 51 min (48 atoms, 32 k-points, light settings) on 16 vCPUs (Intel Xeon), summing to 2.1 h.", "r²SCAN+rVV10 relaxation, 6 runs (spin-polarised): from 7.5 min (12 atoms, 48 k-points, 11 steps) to 24 min (24 atoms, 54 k-points, 4 steps) on 16 vCPUs, summing to 74 min.", "r²SCAN+rVV10 relaxation (24 atoms, 54 k-points, spin-polarised, 5 steps): 59 min on 32 vCPUs (Intel Xeon).", "r²SCAN+rVV10 relaxation, with its SCF unconverged (24 atoms, 54 k-points, spin-polarised): 18 min on 16 vCPUs (Intel Xeon).", "r²SCAN+rVV10 single point with band energies, 3 runs (12 atoms, spin-polarised): from 2.3 min (32 k-points, bands at 19 k-points) to 9.0 min (108 k-points, bands at 198 k-points) on 16 vCPUs (Intel Xeon), summing to 16 min.", "r²SCAN+rVV10+SOC single point with band energies, 2 runs (12 atoms, 32 k-points): 15 min (bands at 19 k-points) and 59 min (with a search for the band edges over many further k-points) on 16 vCPUs (Intel Xeon).", "Together these used 115 vCPU-hours."]}}